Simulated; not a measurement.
{"material": "amorphous Bi₆₉Al₂₁Si₁₀ oxide", "nominal_atomic_percent": {"Al": 8.24, "Bi": 27.06, "O": 60.78, "Si": 3.92}, "how_its_cells_were_made": "The learned potential PET-MAD-S 1.6 cooled 6 melts of about 99 atoms (starting temperature 3600 to 4100 K) at 79 to 89 K/ps, with its pressure corrected to DFT's, to 45% of their starting temperature, and then to 300 K in a few ps. VASP, in r²SCAN+rVV10 without spin, then relaxed each glass's atoms and volume at 0 K. Springs kept the hot anions from pairing. So fast a quench leaves more disorder than a real glass has, and the composition may really crystallise or unmix.", "cell": "Number 3 of 6. One cell's values scatter about the glass's.", "atoms_in_the_cell": {"Al": 8, "Bi": 26, "O": 59, "Si": 4}, "structure": {"method": "A learned potential's quench, last relaxed in r²SCAN+rVV10 by our DFT code.", "cubic_cell_side_angstrom": 11.434, "positions_angstrom": {"Al": [[10.8, 10.55, 9.55], [8.39, 4.42, 3.18], [9.33, 3.55, 0.15], [6.54, 4.8, 1.35], [2.25, 4.59, 7.71], [0.74, 4.44, 10.44], [8.62, 0.85, 0.04], [0.43, 1.54, 0.25]], "Bi": [[6.79, 9.66, 5.7], [0.51, 4.75, 2.38], [7.3, 9.56, 9.35], [6.02, 2.15, 3.29], [10.03, 10.67, 6.05], [4.49, 5.62, 3.44], [4.34, 7.1, 6.76], [6.05, 2.7, 10.4], [10.23, 1.53, 3.47], [3.23, 3.24, 0.99], [9.88, 7.14, 10.67], [10.59, 3.96, 5.97], [8.28, 6.87, 7.38], [0.77, 1.78, 8.33], [8.65, 1.59, 8.39], [2.37, 9.76, 5.87], [5.26, 3.28, 7.15], [0.5, 7.57, 7.78], [2.31, 7.22, 0.16], [10.25, 7.35, 4.47], [5.44, 10.59, 0.43], [2.69, 2.64, 4.46], [2.54, 11.04, 1.91], [11.1, 9.43, 1.34], [2.53, 10.39, 9.76], [5.66, 6.64, 10.34]], "O": [[0.04, 3.39, 4.05], [8.04, 10.87, 6.88], [3.49, 3.47, 8.25], [8.54, 2.75, 3.73], [1.84, 9.47, 0.5], [5.23, 9.72, 9.89], [8.7, 11.12, 4.04], [9.54, 5.43, 3.95], [5.37, 1.24, 7.99], [0.64, 0.24, 10.27], [1.19, 9.2, 3.21], [1.83, 5.05, 0.31], [8.45, 4.42, 1.4], [5.11, 6.0, 8.41], [7.06, 9.06, 0.26], [10.11, 1.98, 0.58], [2.91, 7.32, 2.18], [9.14, 7.59, 1.18], [6.44, 11.42, 2.61], [10.32, 2.84, 8.31], [6.83, 0.46, 11.03], [10.65, 11.42, 7.94], [2.56, 4.39, 2.9], [7.67, 9.06, 2.74], [8.81, 11.2, 1.44], [6.5, 4.81, 10.94], [0.47, 8.76, 6.04], [0.72, 9.45, 8.95], [1.2, 2.63, 1.51], [6.94, 3.34, 8.52], [0.99, 2.7, 10.34], [2.77, 5.81, 6.6], [4.04, 1.44, 5.81], [3.07, 8.11, 4.65], [1.27, 5.24, 9.02], [3.32, 0.46, 0.1], [2.93, 8.51, 7.51], [3.8, 1.83, 2.73], [10.5, 1.28, 5.57], [1.12, 3.59, 6.72], [4.68, 5.02, 1.46], [9.32, 0.18, 10.0], [4.43, 3.81, 4.61], [0.95, 6.57, 3.76], [7.59, 7.33, 9.72], [0.28, 7.31, 0.58], [6.22, 2.87, 1.34], [2.86, 0.09, 7.81], [10.51, 4.68, 10.97], [6.64, 4.7, 3.25], [9.76, 8.1, 8.22], [10.23, 9.32, 10.75], [4.82, 10.43, 6.48], [10.64, 6.22, 6.25], [6.67, 6.74, 1.49], [8.19, 2.52, 10.65], [6.69, 8.45, 7.49], [0.56, 0.16, 1.5], [8.43, 7.99, 5.58]], "Si": [[1.98, 7.8, 3.45], [4.3, 0.43, 7.07], [7.9, 10.71, 2.69], [7.6, 8.04, 1.43]]}}, "density": {"method": "The volume that VASP's r²SCAN+rVV10 gave after the learned potential's quench.", "known_error": "It was 4% from the measured density (root mean square) in 45 oxide glasses and dense films.", "g_per_cm3": 7.45}, "thermal_conductivity": {"method": "Calculated by the harmonic theory of Allen and Feldman, in r²SCAN+rVV10 without spin, by our plane-wave PAW DFT code. That relaxed the cell's atoms again at its volume, to 0.003 eV/Å, and found its force constants by perturbation theory, at 500 eV and Γ. They were interpolated to 4×4×4 wavevectors, with the long-ranged forces of the Born charges. A mode's diffusivity sums its couplings to the others by the heat flux, and we gave that sum's delta function a Gaussian's standard deviation of 1 meV, which is four spacings of the lower half of the modes. The modes have Bose–Einstein statistics, and the structure is frozen at every temperature. Anharmonicity, the long free paths of sound waves, any electrons' heat and a film's interfaces are left out.", "known_error": "It usually reads low, and it failed its check on films. For about 55 bulk oxide glasses at room temperature, it gave a median 0.8 of the measured value, and 0.65 to 1.1 for eight in ten. About a quarter of those were measured as diffusivities, which we multiplied by our own heat capacities. For 19 oxide and nitride films the median was 0.8 too, but that range was 0.5 to 1.6, and it predicted the changes between one laboratory's films no better than assuming none. In–Zn and In–Ga–Zn oxides read 0.45 to 0.75, and no oxide of Hf or Zr could be checked. Other temperatures are nearly unchecked, and the cold values can be much lower still, as Si₃N₄'s was at 100 K.", "at_300_k_w_per_m_k": 0.536, "along_x_y_and_z_at_300_k_w_per_m_k": [0.51, 0.59, 0.508], "by_temperature_w_per_m_k": {"100 K": 0.282, "150 K": 0.38, "200 K": 0.452, "250 K": 0.501, "300 K": 0.536, "400 K": 0.578, "500 K": 0.601, "600 K": 0.615}}, "dielectric_response": {"method": "Perturbation theory in r²SCAN+rVV10 by our DFT code, on a shifted 2×2×2 mesh, with the ions' part from the harmonic modes at Γ. One soft mode can dominate that part in a cell.", "known_error": "These weren't themselves checked against measurements. In 356 oxide cells both constants were a median 2% above those of a method in VASP, whose static constant erred by about 25% against measured oxides. That one was 1.6 to 1.8 times too high for five of nine films with much La or Zr, and only 0.4 to 0.6 of the four highest measured constants, those of Nb₂O₅, SrTa₂O₆, LaLuO₃ and a bismuth borate.", "electronic_dielectric_constant": 4.59, "static_dielectric_constant": 25.9, "mean_born_charges_e": {"Al": 2.96, "Bi": 3.91, "O": -2.36, "Si": 3.5}}, "run_times": ["r²SCAN+rVV10 relaxation, perturbation theory with a field and Allen–Feldman sums in our DFT code (97 atoms): 784 s on 16 vCPUs (AMD EPYC)."]}